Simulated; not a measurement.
{"formula": "Cd4Te3Se", "space_group": "P-43m", "property": "barrier to an atom's migration", "of": {"atom": "Se", "mechanism": "interstitial", "path": "the easiest"}, "method": {"name": "r²SCAN+rVV10 in a supercell, on paths from nudged elastic bands in the learned potential PET-MAD", "program": "The DFT code, with UPET 0.3.1 and ASE 3.30 for the paths", "known_error": "For insulators' own interstitials we have compared only four barriers with measurements, and plain r²SCAN was 0.2 to 0.4 eV too low for F in three fluorites, and 0.06 for Ag in AgBr."}, "notes": ["The barrier is the least energy, above the lowest form of one isolated interstitial, at which the hops that were found join into an endless path. The energy to make the interstitial, its binding to other defects, and zero-point motion are left out.", "The supercell has 64 atoms and repeats every 12.8 Å, with the crystal's lattice held. The supercell is neutral, but its interstitial may pass charge to the crystal's bands, and a real one may be charged.", "The potential's own values and the hops' lengths come from structures that the learned potential PET-MAD relaxed and DFT didn't. The potential was trained on r²SCAN.", "For such a defect a potential can be much farther from DFT than for a simple ion in a salt.", "Fixed settings of the search for hops, unless a run says otherwise: BFGS relaxes the defect's forms to 0.015 eV/Å or for 150 steps, whichever comes first. A band starts with 5 to 9 images between its ends, and has springs of 1 eV/Å² and the improved tangent. FIRE moves it to 0.3 eV/Å or for 25 steps, and then, with its top image climbing and looser limits for the others, to 0.04 eV/Å or for 80 steps. A band that passes a resting place is split there. A top image that hasn't settled is then moved on its own, by BFGS. A hop is given up if its ends relax to other places, if over 0.12 eV/Å is left on its top image, or if an atom jumps over 2.2 Å between images. In a larger cell BFGS relaxes each form and saddle to 0.01 eV/Å or for 110 steps, with a saddle kept from moving along its band. Any band still running 120 minutes into the search is stopped, and so is any relaxation at 180 minutes.", "Fixed settings of DFT's correction of a hop: it takes up to 10 quasi-Newton steps, which start from the potential's force constants and move no atom over 0.2 Å. They end once the next is predicted to change the energy by under 0.02 eV, or 0.06 after the last that is allowed, and that change is added. A saddle whose first forces reach 0.15 eV/Å (rms) is also tested by a step off it, if any step is left.", "The values leave out spin–orbit coupling.", "The remaining notes are on the crystal's structure and ground state.", "Without spin–orbit coupling, a narrow gap in r²SCAN+rVV10 of a compound of Sb, Te, Hg or Tl can be too wide as well as too narrow.", "With spin–orbit coupling a gap in r²SCAN+rVV10 is usually too narrow, so it needn't be nearer the real one than the gap without."], "caution": "Some of these results are doubtful; see the notes after them.", "structure": {"cell": {"a": 6.414}, "sites": [["Cd", "4e", 0.2409, 0.2409, 0.2409], ["Te", "3c", 0, 0.5, 0.5], ["Se", "1a", 0, 0, 0]], "relaxed_in": "r²SCAN+rVV10", "starting_structure": "an ordered model of a disordered alloy, made by putting other elements into a structure from the Materials Project or the Crystallography Open Database and relaxing it with the learned potential PET-OMat"}, "values": {"barrier_eV": 0.56, "path_crosses_the_crystal": "in all three directions", "hops_calculated_in_DFT": [{"between": "form B and form B", "length_Å": 2.36, "saddle_above_the_lowest_form_eV": 0.41}, {"between": "form B and form B", "length_Å": 1.78, "direction": "along ⟨110⟩", "saddle_above_the_lowest_form_eV": 0.56}], "energy_above_the_lowest_form_eV": {"form A": 0.0, "form B": 0.15}, "neighbours_of_the_moving_atom": {"at_the_limiting_saddle": "1 Cd at 2.51 Å and 2 Te at 2.80 Å", "nearest_other_atom_there": "Cd at 3.35 Å", "nearest_Cd_there_had_they_not_moved": "1.92 Å"}, "by_the_learned_potential_alone": {"barrier_without_size_correction_eV": 0.35, "energies_along_the_limiting_hop_without_size_correction_eV": [0.04, 0.09, 0.25, 0.35, 0.27, 0.1, 0.04], "limiting_hop_bows_by_Å": 0.2}}, "ground_state": {"method": "r²SCAN+rVV10", "program": "dft", "energy_above_hull_meV_per_atom": 11, "magnetic_order": "none"}, "notes_on_the_results": {"notes": ["As the potential relaxes it in this supercell, without DFT, the interstitial can rest in several forms. Form A is a pair of Se atoms 2.37 Å apart, in place of one on a site of Se. Form B, which is 0.04 eV higher, is at (0.11, 0.31, 0.58), with 1 Te at 2.58 Å and 2 Cd at 2.60 to 2.70 Å (1 atom of Te has moved 1.2 Å).", "The path passes a resting place that DFT didn't calculate, and that the potential, on a structure that it alone relaxed, puts within 0.17 eV of the lowest form. If DFT had it lower than that form, the barrier would be higher by the difference. For the lowest interstitial, the other form and the other saddle, DFT's energy is that of a structure which the potential relaxed and DFT didn't, since DFT's forces on it were already small.", "The barrier isn't corrected for the strain between the defect and its periodic copies, which is often worth 0.1 eV. The potential's correction, from a cell of 256 atoms (22.2 Å), wasn't applied, since the potential is too far from r²SCAN+rVV10 here.", "The interstitial and the saddle were both started with a spin, and ended with none.", "On the potential's interstitial and saddle, r²SCAN+rVV10 found forces of 0.04 eV/Å (rms). Relaxing the saddle in r²SCAN+rVV10 moved atoms by up to 0.14 Å. That took 1 step for the saddle.", "In the supercell the potential has 0.35 eV for the saddle that limits its own easiest path, and on the same structures, with no atom moved, a second potential, PET-OMat, has 0.33 eV.", "The search follows a limited number of forms and hops, and can miss a lower path. Of 7 candidate hops, 6 were followed to a saddle."]}, "run_times": {"this_property": ["The learned potential PET-MAD, relaxations and nudged elastic bands for an interstitial's hops (65 atoms, at least 6 paths, minima and saddles relaxed again with 257 atoms): 4.2 min on 16 vCPUs (Intel Xeon).", "The learned potential PET-MAD, finite-difference Hessian to precondition DFT's steps, 4 runs (65 atoms): 43 to 51 s each on 4 vCPUs (AMD EPYC), summing to 3.2 min.", "r²SCAN+rVV10 single point, 5 runs (65 atoms, 1 k-point, spin-polarised): 29 to 37 s each on 16 vCPUs (AMD EPYC), summing to 2.8 min.", "Together these used 2.1 vCPU-hours."]}}